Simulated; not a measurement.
{"material": "amorphous Nb₇₀Si₂₂Ta₈ oxide", "family": "optical oxide films and glasses", "design": {"base": "Nb", "second": "Ta", "second_percent": 8, "third": "Si", "third_percent": 22, "fourth": null, "fourth_percent": 0}, "nominal_atomic_percent": {"Nb": 20.65, "O": 70.5, "Si": 6.49, "Ta": 2.36}, "method": "One cell of this glass, which learned potentials quenched from the melt and DFT then relaxed. One cell's values scatter about the glass's. Springs kept the hot anions from pairing. So fast a quench leaves more disorder than a real glass has, and the composition may really crystallise or unmix. VASP then calculated the cells in r²SCAN+rVV10 at one k-point, without spin. A cell counts as relaxed if no force is over 0.15 eV/Å. A learned potential proposes how the ions follow a strain or a field, and directions in which it slides are pinned. That can leave one cell's modulus a fifth too high. The moduli are Voigt's averages, an upper bound. Neighbours are counted within 1.32 times the cation's usual distance to its three nearest anions, and their means are over the cations. The mean bond length averages each kind of bond's median. The formation energy is from the elements' crystals and molecules, whose runs had their own cutoff and k-meshes, with no correction. The electrons' responses are plain r²SCAN's. The spectrum is of independent electrons on a finer mesh, with the empty bands raised by HSE06's shift. Tauc's line is fitted where α is 30,000 to 200,000 per cm, and no gap is given where it ends well below the cells' lowest transitions. The index is at 633 nm, from ε∞ in a finite field, with that spectrum's dispersion.", "check_against_measurements": {"summary": "Against measurements on dense films and bulk glasses of oxides and oxynitrides, this method's mean error, and its root-mean-square error in a change, were: density 1% low and 5% (45 cases); Young's modulus 18% low and 21% (29 cases); index 1% high and 3% (34 cases); dielectric constant κ 3% low and 37% (76 cases); Tauc gap 13% low and 23% (31 cases, and 1 with no value). Over amorphous materials of all sorts, they were 1% high and 2% for 50 bond lengths, and 1% high and 13% for 53 coordination numbers. No formation energy or thermal conductivity was compared.", "properties": {"density": {"bar": "met", "least_change_taken_as_resolved": "12%"}, "Young's modulus": {"bar": "missed, with an error in a change of 21% (23% among films), against a bar of 11% and 64% for predicting no change", "least_change_taken_as_resolved": "26%"}, "refractive index": {"bar": "missed, with an error in a change of 4.1% among films, against a bar of 3.5% and 19% for predicting no change", "least_change_taken_as_resolved": "7%"}, "dielectric constant κ": {"bar": "missed, with an error in a change of 37% (45% among films), against a bar of 15% and 90% for predicting no change", "least_change_taken_as_resolved": "57%"}, "Tauc gap": {"bar": "missed, with an error in a change of 23%, against a bar of 9% and 39% for predicting no change", "least_change_taken_as_resolved": "26%"}, "mean bond length": {"bar": "missed, with an error in a change of 2.7% among films, against a bar of 2% and 22% for predicting no change", "least_change_taken_as_resolved": "4%"}, "mean coordination number": {"bar": "missed, with an error in a change of 13% (15% among films), against a bar of 10% and 69% for predicting no change", "least_change_taken_as_resolved": "17%"}}}, "atoms_in_the_cell": {"Nb": 20, "O": 69, "Si": 7, "Ta": 2}, "density_g_per_cm3": 4.02, "youngs_modulus_gpa": 73.06, "mean_coordination": 5.172, "mean_bond_length_angstrom": 1.887, "formation_energy_ev_per_atom": -2.886, "static_dielectric_constant": 15.721, "refractive_index": 2.006, "tauc_gap_ev": 4.223, "bulk_modulus_gpa": 51.66, "shear_modulus_gpa": 28.893, "electronic_dielectric_constant": 3.84, "hse06_gap_between_levels_at_gamma_ev": 4.437, "failures": [], "structure_from_the_learned_potential": {"cubic_cell_side_angstrom": 11.328, "positions_angstrom": {"Nb": [[0.663, 9.307, 0.488], [9.773, 0.052, 1.201], [9.28, 8.108, 1.899], [7.933, 10.496, 7.938], [0.98, 8.463, 8.247], [4.61, 8.989, 7.543], [5.248, 1.031, 8.485], [7.229, 2.459, 5.982], [1.058, 2.145, 8.591], [2.876, 0.552, 11.242], [11.066, 5.904, 7.198], [10.948, 0.068, 6.206], [6.583, 3.628, 10.9], [3.596, 3.419, 7.228], [6.984, 10.667, 0.056], [4.46, 3.11, 2.199], [1.536, 4.338, 4.269], [9.899, 2.165, 3.296], [5.829, 11.275, 3.506], [6.703, 7.075, 11.278]], "O": [[10.015, 4.841, 8.392], [1.781, 3.771, 8.166], [4.343, 10.343, 4.056], [6.518, 9.365, 7.549], [1.182, 8.625, 10.175], [4.926, 6.808, 0.583], [4.422, 5.042, 7.72], [3.63, 7.807, 2.883], [3.333, 1.886, 8.37], [6.674, 11.212, 9.519], [8.442, 0.673, 0.027], [7.466, 5.153, 0.76], [7.473, 7.555, 1.58], [8.169, 7.134, 10.036], [8.552, 2.635, 4.762], [4.916, 1.657, 3.238], [6.033, 5.444, 9.909], [2.279, 10.341, 0.815], [6.45, 4.152, 5.401], [5.208, 2.406, 6.901], [6.336, 8.908, 10.95], [8.77, 9.205, 6.653], [2.59, 5.909, 1.244], [1.189, 7.994, 1.833], [4.469, 10.883, 7.564], [10.9, 9.94, 5.073], [6.312, 2.638, 1.041], [7.849, 5.364, 3.446], [9.538, 6.488, 6.123], [6.926, 0.833, 7.414], [10.174, 8.202, 11.298], [11.073, 10.841, 11.181], [5.692, 2.587, 9.623], [10.395, 7.695, 8.673], [5.403, 4.502, 3.065], [3.429, 5.805, 10.016], [1.745, 6.137, 3.693], [0.533, 4.839, 5.906], [6.523, 9.345, 3.522], [5.035, 7.453, 8.641], [0.297, 10.095, 7.665], [10.591, 9.663, 2.007], [4.279, 0.167, 10.166], [6.698, 0.776, 4.906], [1.251, 6.505, 8.148], [5.828, 6.684, 4.408], [8.786, 0.692, 2.844], [4.374, 8.38, 5.822], [8.781, 9.655, 9.471], [0.116, 3.582, 3.524], [2.84, 3.641, 2.982], [9.343, 0.311, 7.081], [1.037, 1.185, 7.029], [1.496, 1.344, 10.252], [8.32, 3.442, 10.045], [10.848, 1.324, 4.796], [3.399, 1.825, 1.058], [5.934, 11.187, 1.481], [9.674, 6.217, 1.788], [9.145, 3.555, 2.153], [8.277, 3.09, 7.442], [2.806, 8.897, 8.083], [10.941, 1.418, 1.834], [8.339, 9.804, 1.145], [9.279, 8.107, 3.766], [0.285, 7.8, 6.348], [4.515, 4.219, 0.454], [10.527, 2.42, 8.869], [2.819, 3.496, 5.579]], "Si": [[8.552, 5.043, 2.017], [9.404, 8.153, 9.836], [9.24, 3.451, 8.71], [6.411, 5.181, 4.134], [2.281, 6.988, 2.414], [3.821, 5.673, 0.253], [4.72, 5.932, 9.034]], "Ta": [[9.9, 8.272, 5.557], [5.008, 8.376, 4.035]]}}, "structure_relaxed_by_dft": {"cubic_cell_side_angstrom": 11.33, "positions_angstrom": {"Nb": [[0.659, 9.31, 0.481], [9.77, 0.051, 1.211], [9.296, 8.111, 1.891], [7.938, 10.508, 7.939], [0.98, 8.452, 8.239], [4.615, 8.991, 7.541], [5.238, 1.038, 8.504], [7.219, 2.464, 6.001], [1.06, 2.154, 8.6], [2.882, 0.546, 11.259], [11.064, 5.888, 7.182], [10.962, 0.07, 6.206], [6.59, 3.641, 10.908], [3.591, 3.426, 7.222], [6.982, 10.673, 0.056], [4.477, 3.103, 2.207], [1.527, 4.325, 4.252], [9.861, 2.172, 3.31], [5.888, 11.271, 3.513], [6.704, 7.078, 11.284]], "O": [[10.011, 4.847, 8.396], [1.782, 3.785, 8.164], [4.372, 10.357, 4.042], [6.528, 9.388, 7.508], [1.183, 8.638, 10.165], [4.932, 6.803, 0.597], [4.432, 5.04, 7.724], [3.605, 7.81, 2.885], [3.336, 1.896, 8.377], [6.667, 11.202, 9.51], [8.435, 0.672, 0.025], [7.457, 5.161, 0.765], [7.489, 7.562, 1.579], [8.166, 7.124, 10.034], [8.552, 2.647, 4.767], [4.979, 1.662, 3.241], [6.039, 5.445, 9.914], [2.267, 10.337, 0.82], [6.459, 4.166, 5.421], [5.205, 2.401, 6.898], [6.335, 8.909, 10.953], [8.778, 9.228, 6.645], [2.588, 5.909, 1.249], [1.14, 7.974, 1.834], [4.475, 10.882, 7.565], [10.913, 9.945, 5.067], [6.326, 2.632, 1.041], [7.858, 5.372, 3.457], [9.528, 6.501, 6.138], [6.933, 0.839, 7.431], [10.169, 8.204, 11.301], [11.059, 10.838, 11.173], [5.703, 2.589, 9.618], [10.4, 7.712, 8.671], [5.421, 4.5, 3.067], [3.442, 5.818, 10.019], [1.716, 6.13, 3.692], [0.502, 4.808, 5.893], [6.551, 9.345, 3.536], [5.069, 7.47, 8.658], [0.315, 10.093, 7.653], [10.596, 9.686, 2.012], [4.293, 0.18, 10.175], [6.717, 0.773, 4.943], [1.255, 6.494, 8.127], [5.822, 6.69, 4.406], [8.743, 0.689, 2.841], [4.376, 8.385, 5.816], [8.772, 9.654, 9.481], [0.103, 3.561, 3.508], [2.851, 3.644, 2.99], [9.359, 0.321, 7.097], [1.046, 1.198, 7.035], [1.509, 1.327, 10.251], [8.323, 3.446, 10.059], [10.823, 1.32, 4.796], [3.413, 1.807, 1.081], [5.93, 11.183, 1.481], [9.683, 6.22, 1.782], [9.133, 3.557, 2.145], [8.273, 3.09, 7.456], [2.817, 8.866, 8.076], [10.925, 1.406, 1.85], [8.332, 9.807, 1.15], [9.308, 8.106, 3.756], [0.294, 7.785, 6.334], [4.509, 4.209, 0.455], [10.531, 2.424, 8.867], [2.815, 3.52, 5.576]], "Si": [[8.548, 5.055, 2.021], [9.397, 8.152, 9.835], [9.242, 3.454, 8.72], [6.416, 5.189, 4.145], [2.258, 6.989, 2.418], [3.819, 5.67, 0.259], [4.733, 5.944, 9.031]], "Ta": [[9.91, 8.284, 5.558], [5.002, 8.386, 4.025]]}}, "run_times": ["melt and quench on the learned potential PET-MAD-S 1.6 (with VASP's single points, to correct its pressure), 6 runs (98 to 102 atoms): 3,848 to 7,537 s each on 4 vCPUs (AMD EPYC, Intel Xeon).", "r²SCAN+rVV10 relaxation in VASP, 6 runs (98 to 102 atoms): 366 to 1,666 s each on 16 vCPUs (AMD EPYC, Intel Xeon).", "r²SCAN response to a field in VASP, 4 runs (98 to 102 atoms): 2,218 to 6,834 s each on 16 vCPUs (AMD EPYC, Intel Xeon).", "r²SCAN+rVV10 force constants in VASP, 4 runs (98 to 102 atoms): 722 to 1,459 s each on 16 vCPUs (AMD EPYC).", "r²SCAN+rVV10 elastic constants in VASP, 6 runs (98 to 102 atoms): 1,107 to 2,062 s each on 16 vCPUs (AMD EPYC, Intel Xeon).", "HSE06 levels in VASP, 4 runs (98 to 102 atoms): 251 to 360 s each on 16 vCPUs (AMD EPYC).", "r²SCAN optical spectrum in VASP, 4 runs (98 to 102 atoms): 623 to 1,226 s each on 16 vCPUs (AMD EPYC)."]}